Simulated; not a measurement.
{"material": "amorphous SiO₂/largely crystalline HfO₂ with an oxide layer of 75% Al and 25% Sn", "family": "dipole layers between amorphous silica and largely crystalline hafnia", "design": {"dopant": "Sn", "codopant": "Al", "share": 75}, "added_cations_1e14_per_cm2": {"Al": 5.44, "Sn": 1.81}, "method": "Learned potentials made this structure. NEP89 quenched the two films, and PET-MAD relaxed them, and then, with every mass set to 25 u, melted the middle of the stack at 5000 K, held it at 3200 K for 4.5 ps, cooled it to 1400 K in 9 ps and then to 100 K, and relaxed it. r²SCAN at 500 eV (PAW, Γ point, dipole correction) then relaxed it for up to 12 steps, towards 0.12 eV/Å. Atoms tagged 0 stayed where the potentials put them, and those tagged 2 moved as one body. The undoped stacks' and crystalline oxides' values were calculated beforehand in the DFT code, with the same PAW files. A threshold shift is the vacuum step of a blank, which is the same stack with a layer of HfO₂, less this stack's.", "check_against_measurements": "This method missed its check: for six elements, differences between mean shifts were 0.32 V off, where 0.25 was allowed and predicting no change gives 0.44. That supports a large change's direction, and not its size. The other quantities are unchecked. Measured with Al alone, in other stacks: +40 mV for each 10¹⁴/cm² (Suarez-Segovia et al., IEEE Electron Device Letters), and +0.12 V for 0.56 nm of its oxide (Zheng et al., IEEE Transactions on Electron Devices, 2022). No measured shift was compared for Sn.", "limits": "There is no silicon channel, gate metal or fixed charge, and the layer was put at the interface by hand. The potentials have no explicit long-range electrostatics. PET-MAD's energies favour large dipoles more than r²SCAN's do, so it probably exaggerates differences between layers. The slab's free faces can set its gap. The melt's height is fixed by an assumed volume for each oxide, which the added thickness mostly repeats.", "note": "This is one small glass. Its step scatters from glass to glass by 0.6 to 1.2 V, depending on the layer, so only the mean of many is a prediction. A state's shares are as the DFT code divides it among the atoms, and another division would give other shares.", "zero_of_the_shifts": "The blank only adds HfO₂ to HfO₂, which should shift nothing, yet its vacuum step lies 0.26 ± 0.05 V from that of the stack with no layer, for an unknown cause. So the zero of these shifts is unsure by about that much, and those from the blank were mostly more negative than the measured ones. This layer's mean shift is negative from the blank and positive from the stack with no layer, so the calculation doesn't show which way it moves a threshold.", "threshold_shift_of_all_cells_V": {"mean": -0.05, "standard_error": 0.076, "cells": 117, "mean_from_the_stack_with_no_layer": 0.253}, "left_out_of_the_mean_because": "the gap was under 0.2 eV", "r2SCAN": {"vacuum_step_hafnia_less_silica_eV": -2.107, "slab_gap_eV": 0.012, "highest_filled_state_shares": {"O": 0.95, "Si": 0.0, "Hf": 0.04, "Al": 0.0, "Sn": 0.0}, "lowest_empty_state_shares": {"O": 0.82, "Si": 0.03, "Hf": 0.0, "Al": 0.01, "Sn": 0.14}, "threshold_shift_V": 1.359, "largest_force_left_eV_per_angstrom": 0.059, "dopants": {"Al": {"effective_coordination_number": 3.99, "oxygen_bond_angstrom": 1.778, "share_of_its_oxygens_on_Si": 0.68, "share_of_its_oxygens_on_Hf": 0.36}, "Sn": {"effective_coordination_number": 3.69, "oxygen_bond_angstrom": 2.018, "share_of_its_oxygens_on_Si": 0.38, "share_of_its_oxygens_on_Hf": 0.75}}, "Si_O_Si_bridges": 38, "oxygens_on_one_Si": 21, "O_O_bonds": 0}, "structure_from_the_learned_potentials": {"cell_angstrom": [10.5, 10.5, 29.0], "elements": "O Si Si O Si Si O O O O O O O O Si Si O Si O O Si O Si O O O O O O O O O Si Si Si Si O Si O O O O O O O O O Si Si Si O O Si O Si Si Si O O Si O Si O O O O O O O O Si O O O O Hf O Hf Hf O O Hf O O Hf O O O O O O O O O Hf O O O O Hf Hf O Hf Hf Hf O O Hf O Hf O O Hf Hf Hf O Hf O Hf Hf O Hf O O O O O O O O O O O O Hf O O Hf O O Hf Hf O O Al O O O O Al O O O Sn O Al Al O Al O Al O O O Sn", "tags": "001111010100100111101010100001111000001110011111100001000101111000001001212112212111211222221112121212211222212222211212111111122121111222211212111111111111111111111", "positions_angstrom": [[3.792, 8.636, 7.873], [7.759, 6.128, 6.14], [10.076, 0.999, 9.647], [5.435, 10.13, 12.608], [0.047, 8.695, 9.168], [0.498, 8.254, 13.843], [2.529, 9.743, 5.944], [3.988, 5.192, 10.034], [0.84, 8.974, 7.747], [9.656, 7.334, 9.181], [9.82, 1.981, 8.275], [0.315, 0.647, 6.255], [1.124, 8.547, 10.322], [5.934, 2.507, 5.849], [5.158, 8.145, 8.614], [6.547, 0.414, 13.452], [8.142, 3.46, 12.181], [3.148, 1.348, 9.262], [2.014, 1.032, 14.442], [5.305, 6.587, 8.232], [0.951, 2.267, 14.358], [7.894, 6.068, 7.751], [5.83, 5.883, 12.82], [7.062, 10.428, 5.804], [6.6, 2.97, 10.006], [6.581, 5.103, 5.692], [7.075, 1.338, 8.002], [5.059, 8.904, 5.566], [7.426, 7.683, 5.731], [5.143, 8.54, 10.161], [3.394, 8.964, 11.871], [5.989, 0.413, 10.427], [7.432, 4.127, 10.837], [0.003, 4.905, 6.279], [1.467, 10.311, 7.028], [2.9, 5.617, 6.073], [6.392, 8.9, 7.871], [5.436, 4.038, 6.157], [5.933, 4.716, 13.937], [4.276, 6.339, 12.738], [9.15, 1.752, 10.725], [0.161, 3.307, 6.125], [8.515, 2.015, 5.953], [6.428, 5.253, 11.419], [1.065, 9.45, 12.953], [2.748, 2.791, 9.782], [0.942, 0.743, 10.492], [8.923, 2.026, 12.294], [6.098, 1.554, 9.296], [7.073, 1.446, 6.383], [10.377, 5.223, 7.878], [4.625, 1.343, 8.581], [3.629, 8.592, 6.237], [8.593, 4.896, 9.924], [6.535, 8.962, 6.232], [9.963, 1.967, 6.655], [4.356, 5.309, 8.496], [9.423, 8.049, 13.758], [9.2, 5.596, 5.558], [3.483, 4.686, 16.606], [3.39, 0.271, 10.514], [4.761, 9.868, 11.093], [9.546, 9.994, 9.265], [1.372, 5.433, 5.605], [4.016, 4.548, 5.486], [2.956, 5.472, 7.698], [5.168, 4.098, 7.772], [2.117, 0.875, 8.102], [1.693, 3.643, 13.91], [3.246, 7.139, 5.665], [9.157, 5.873, 8.73], [1.56, 6.953, 13.471], [4.231, 7.51, 23.514], [0.814, 1.116, 19.386], [0.733, 10.325, 23.469], [2.641, 9.985, 15.518], [6.588, 1.298, 17.009], [0.733, 3.705, 21.979], [4.233, 8.956, 21.992], [7.459, 5.393, 17.819], [5.985, 5.12, 21.498], [2.481, 5.111, 19.313], [6.496, 9.153, 17.426], [4.468, 3.472, 16.026], [4.232, 3.704, 21.982], [2.272, 3.977, 17.565], [0.781, 9.174, 19.858], [5.985, 10.37, 21.508], [0.732, 5.07, 23.454], [7.73, 10.324, 23.469], [7.735, 5.071, 23.454], [2.483, 5.118, 21.498], [7.749, 9.425, 19.848], [9.487, 9.023, 17.821], [2.499, 10.38, 19.264], [7.73, 2.266, 23.51], [2.575, 1.437, 17.73], [7.73, 7.511, 23.513], [10.311, 5.354, 14.893], [5.982, 6.366, 23.084], [9.369, 5.192, 19.294], [4.23, 2.264, 23.512], [0.733, 8.958, 21.995], [8.78, 5.278, 16.0], [7.701, 2.854, 17.752], [2.483, 2.59, 21.697], [9.483, 7.844, 21.703], [7.732, 8.957, 21.993], [9.481, 10.37, 21.513], [4.566, 1.828, 17.5], [5.982, 7.843, 21.701], [2.482, 10.371, 21.51], [9.482, 6.365, 23.084], [9.481, 1.123, 23.093], [2.482, 6.366, 23.084], [0.73, 4.037, 19.711], [0.683, 2.519, 17.857], [0.732, 2.266, 23.509], [9.621, 10.336, 19.384], [5.982, 1.119, 23.091], [7.815, 3.93, 19.815], [7.841, 7.566, 17.93], [0.396, 2.286, 15.922], [5.97, 1.663, 14.302], [7.532, 3.582, 15.829], [4.189, 4.218, 19.98], [8.576, 6.881, 19.663], [9.481, 2.591, 21.699], [4.236, 10.322, 23.466], [1.575, 6.71, 18.745], [4.233, 5.07, 23.455], [4.614, 0.566, 19.055], [9.773, 6.452, 17.449], [9.114, 1.495, 18.315], [5.772, 9.361, 19.328], [9.483, 5.118, 21.497], [5.98, 2.591, 21.698], [7.731, 3.706, 21.98], [2.483, 7.844, 21.702], [3.948, 8.872, 19.942], [5.879, 5.18, 19.21], [2.482, 1.121, 23.092], [2.173, 9.338, 17.527], [0.732, 7.511, 23.513], [7.767, 8.013, 14.283], [6.98, 9.734, 14.645], [6.736, 7.153, 13.238], [3.562, 8.621, 14.601], [7.832, 7.119, 15.837], [5.996, 3.324, 14.886], [6.036, 7.245, 19.022], [4.198, 5.507, 17.838], [4.459, 0.206, 16.192], [0.682, 7.955, 17.475], [7.944, 0.829, 12.795], [3.318, 7.724, 13.121], [1.476, 5.325, 14.367], [2.756, 5.602, 15.545], [6.194, 10.308, 16.148], [10.194, 2.062, 13.305], [1.812, 9.816, 11.311], [0.888, 8.578, 15.471], [9.565, 3.926, 17.58], [5.813, 3.256, 18.343], [2.281, 4.448, 10.771]]}, "structure_after_r2SCAN": {"cell_angstrom": [10.5, 10.5, 29.0], "elements": "O Si Si O Si Si O O O O O O O O Si Si O Si O O Si O Si O O O O O O O O O Si Si Si Si O Si O O O O O O O O O Si Si Si O O Si O Si Si Si O O Si O Si O O O O O O O O Si O O O O Hf O Hf Hf O O Hf O O Hf O O O O O O O O O Hf O O O O Hf Hf O Hf Hf Hf O O Hf O Hf O O Hf Hf Hf O Hf O Hf Hf O Hf O O O O O O O O O O O O Hf O O Hf O O Hf Hf O O Al O O O O Al O O O Sn O Al Al O Al O Al O O O Sn", "tags": "001111010100100111101010100001111000001110011111100001000101111000001001212112212111211222221112121212211222212222211212111111122121111222211212111111111111111111111", "positions_angstrom": [[3.792, 8.636, 7.873], [7.759, 6.128, 6.14], [10.021, 1.019, 9.614], [5.261, 10.283, 12.518], [0.021, 8.705, 9.15], [0.334, 8.334, 13.668], [2.529, 9.743, 5.944], [3.99, 5.199, 10.05], [0.84, 8.974, 7.747], [9.663, 7.329, 9.203], [9.82, 1.981, 8.275], [0.315, 0.647, 6.255], [1.05, 8.632, 10.373], [5.934, 2.507, 5.849], [5.158, 8.145, 8.614], [6.41, 0.578, 13.303], [8.045, 3.517, 12.129], [3.14, 1.361, 9.232], [2.009, 1.268, 14.174], [5.305, 6.587, 8.232], [0.868, 2.41, 14.13], [7.894, 6.068, 7.751], [5.738, 6.043, 12.604], [7.062, 10.428, 5.804], [6.529, 2.994, 10.001], [6.581, 5.103, 5.692], [7.075, 1.338, 8.002], [5.059, 8.904, 5.566], [7.426, 7.683, 5.731], [5.11, 8.538, 10.168], [3.324, 8.966, 11.79], [5.967, 0.384, 10.351], [7.387, 4.182, 10.77], [0.003, 4.905, 6.279], [1.467, 10.311, 7.028], [2.9, 5.617, 6.073], [6.392, 8.9, 7.871], [5.436, 4.038, 6.157], [5.91, 4.963, 13.783], [4.129, 6.336, 12.5], [9.049, 1.782, 10.636], [0.161, 3.307, 6.125], [8.515, 2.015, 5.953], [6.388, 5.356, 11.257], [1.11, 9.605, 13.012], [2.778, 2.827, 9.763], [0.893, 0.829, 10.487], [8.812, 2.079, 12.189], [6.106, 1.58, 9.267], [7.073, 1.446, 6.383], [10.377, 5.223, 7.878], [4.625, 1.343, 8.581], [3.629, 8.592, 6.237], [8.608, 4.879, 9.91], [6.535, 8.962, 6.232], [9.963, 1.967, 6.655], [4.356, 5.309, 8.496], [9.261, 8.266, 13.443], [9.2, 5.596, 5.558], [3.315, 4.868, 16.293], [3.341, 0.305, 10.492], [4.689, 9.88, 11.035], [9.525, 10.004, 9.254], [1.372, 5.433, 5.605], [4.016, 4.548, 5.486], [2.956, 5.472, 7.698], [5.168, 4.098, 7.772], [2.117, 0.875, 8.102], [1.504, 3.822, 13.553], [3.246, 7.139, 5.665], [9.157, 5.873, 8.73], [1.37, 7.047, 13.197], [3.985, 7.648, 23.179], [0.567, 1.264, 19.136], [0.488, 10.462, 23.134], [2.402, 10.038, 15.131], [6.367, 1.407, 16.707], [0.487, 3.842, 21.644], [3.988, 9.094, 21.657], [7.247, 5.585, 17.513], [5.739, 5.257, 21.162], [2.286, 5.274, 18.99], [6.198, 9.25, 17.144], [4.284, 3.64, 15.705], [3.986, 3.842, 21.646], [2.061, 4.208, 17.211], [0.527, 9.28, 19.449], [5.739, 10.507, 21.172], [0.486, 5.208, 23.119], [7.485, 10.462, 23.133], [7.489, 5.209, 23.119], [2.237, 5.256, 21.163], [7.525, 9.525, 19.496], [9.222, 9.203, 17.497], [2.298, 10.601, 18.966], [7.484, 2.404, 23.175], [2.389, 1.736, 17.604], [7.484, 7.649, 23.177], [10.131, 5.536, 14.69], [5.736, 6.504, 22.749], [9.109, 5.328, 19.014], [3.985, 2.402, 23.177], [0.487, 9.096, 21.659], [8.581, 5.44, 15.782], [7.492, 2.954, 17.456], [2.238, 2.727, 21.362], [9.237, 7.981, 21.367], [7.487, 9.095, 21.658], [9.236, 10.508, 21.177], [4.343, 2.002, 17.181], [5.736, 7.981, 21.366], [2.236, 10.508, 21.174], [9.236, 6.503, 22.749], [9.235, 1.26, 22.758], [2.236, 6.504, 22.749], [0.507, 4.211, 19.364], [0.49, 2.707, 17.633], [0.487, 2.404, 23.174], [9.374, 10.512, 19.069], [5.736, 1.257, 22.756], [7.576, 4.035, 19.477], [7.602, 7.766, 17.655], [0.324, 2.48, 15.672], [5.816, 1.889, 14.008], [7.378, 3.719, 15.569], [3.968, 4.34, 19.635], [8.057, 6.925, 19.483], [9.236, 2.729, 21.363], [3.991, 10.46, 23.131], [1.511, 6.918, 18.414], [3.988, 5.208, 23.119], [4.416, 0.724, 18.726], [9.553, 6.648, 17.33], [8.925, 1.637, 17.982], [5.516, 9.532, 19.049], [9.238, 5.256, 21.161], [5.735, 2.728, 21.363], [7.485, 3.843, 21.644], [2.237, 7.982, 21.367], [3.687, 9.038, 19.599], [5.678, 5.3, 18.915], [2.237, 1.259, 22.757], [1.915, 9.643, 17.181], [0.487, 7.648, 23.178], [7.608, 8.209, 14.031], [6.81, 9.895, 14.469], [6.53, 7.403, 12.964], [3.455, 8.603, 14.448], [7.693, 7.307, 15.563], [5.843, 3.516, 14.65], [5.78, 7.392, 18.74], [4.044, 5.67, 17.518], [4.185, 0.362, 15.874], [0.476, 8.191, 17.344], [7.831, 0.879, 12.653], [3.172, 7.691, 13.002], [1.262, 5.469, 14.138], [2.634, 5.757, 15.176], [5.9, 10.412, 15.909], [10.099, 2.084, 13.146], [1.766, 9.925, 11.297], [0.698, 8.57, 15.285], [9.335, 4.088, 17.305], [5.606, 3.404, 17.999], [2.338, 4.434, 10.828]]}, "run_times": ["melt and quench of 2 cells with the learned potential PET-MAD, 64 runs (165 atoms): 2,051 to 6,573 s each on 4 vCPUs (AMD EPYC, Intel Xeon).", "r²SCAN relaxation, 127 runs (165 atoms): 98 to 1,062 s each on 16 vCPUs (AMD EPYC, Intel Xeon).", "HSE06 single point, 3 runs (165 atoms): 389 to 684 s each on 16 vCPUs (AMD EPYC)."]}